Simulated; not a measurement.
{"step": "TiCpCl3* + H* → TiCpCl2* + HCl*", "abbreviations": {"Cp": "cyclopentadienyl, C5H5"}, "face": "TiN(100)", "about": "Part of a network of reactions for the thermal atomic layer deposition of TiN on itself. The slab was cut from the crystal at rev-vdW-DF2's lattice (a = 4.230 Å), and is 6.4 Å thick, with its lowest 50% of atoms held and N and Ti outermost. In rev-vdW-DF2 it had the lowest surface energy of 6 endings with the film's own formula, of 6 low-index faces that aren't polar, each in its smallest cell. In rev-vdW-DF2's tests of this slab with Cl, CO and an adatom, a finer k-mesh than the energies' moved an energy of adsorption by up to 0.03 eV (1.4%), a wider cell (where the site was the same) by 0.010 eV (0.5%), and more held layers by 0.12 eV (6.2%), where the percentages are of those energies' mean size. Its low work function can bring the program's warning of density in the vacuum, but 7.5 Å more vacuum moved the energies of NH₃, NH₂ and Br by under 0.001 eV (0.1% of their binding). Vibrations are taken on a rigid slab, so by the reduced mass the stretch of a bond to one of its N, other than H's, can be a quarter or more too low.", "method": "Plane-wave PAW DFT in our DFT code. rev-vdW-DF2 made the structures and vibrations, from starts that learned potentials proposed, and r²SCAN+rVV10, optB88-vdW and RPBE are single points on those structures. optB88-vdW is close kin to rev-vdW-DF2, so their agreement shows little, and RPBE has no dispersion, so it binds large fragments too weakly. A star marks what is adsorbed. Each fragment is alone in its cell on a clean face, where a film that grows is crowded and rough. Energies are electronic, with no zero-point energy unless they say so. The slab is Ti48N48, with its lowest 48 atoms held, in a cell of 1.07 nm² by 25 Å, with a dipole correction. Its k-mesh is 2×2 shifted for structures and 3×3 for energies, which are extrapolated from a Gaussian smearing of 0.2 eV. Each energy had a search for lower electronic states. rev-vdW-DF2's also tested for a magnet, and the other methods have spin only where it found one. Wavenumbers are with the slab held still, so by the reduced mass the stretch of a bond to one of its atoms is too low, by up to about half where that atom is much the lighter. Reactants and products are each at their lowest found, and apart, from runs that aren't among those timed here. For a metal complex that any cycle doses, a whole silane, H2, O2, O3 and N2O, that is only among the forms in which it lands from the gas. Atoms count as bonded within 1.22 times the sum of their covalent radii plus 0.1 Å, and hollows of different stacking aren't told apart.", "search": "The learned potential PET-MAD began 36 scans and 80 guesses with the bonds half made, and refined the lowest, which it also tried at 24 other places. Another learned potential climbed from 32 copies of the lowest tops. DFT tried 2 of the lowest paths, and a lower one may exist. Moves between sites and conformers are taken to be faster than the step. One calculator jumped between all these structures, which is the likely cause of any warning on its trajectory's energy.", "known_errors": ["Against 15 barriers of small molecules on Ru, Rh, Ir and NiAl, derived from measurements (three are those of functionals that match molecular beams, one of them RPBE), the mean absolute error was 0.41 eV (46% of the mean size) in rev-vdW-DF2, 0.50 (55%) in r²SCAN+rVV10, 0.35 (39%) in optB88-vdW and 0.16 (18%) in RPBE. On average rev-vdW-DF2 put the 7 from the gas 0.56 eV (77%) too low, the 5 splittings on the surface 0.29 eV (31%) too low and the 3 recombinations 0.28 eV (22%) too high. In rev-vdW-DF2, 29 differences between them of over 0.2 eV (0.87 on average) were 58% off, and 86% had the right sign. So rev-vdW-DF2 missed our pass mark (0.2 eV and 25%, with differences under 50% off and 85% right in sign). RPBE met it. Trends between faces are barely tested. No measured case had a halogen, a precursor or a large ligand, or was on Mo or a silicide.", "In all 26 whole reactions that were checked against tabulated enthalpies (of metal halides, carbonyls and RuO₄), all four methods put the way from the gaseous precursor to the film too far uphill, by a mean 1.6 to 1.9 eV a molecule (47% to 57% of the mean size). Their spread doesn't show this error, and how it's shared among the steps is unknown.", "A random 162 steps were searched again on PET-MAD alone, about three times as hard and from another seed. In rev-vdW-DF2 its top was over 0.1 eV lower (about 14% of a typical barrier) in 24, and that much higher in 11. Only 10 of the lower ones were converged saddles that lead to the products, and those were at most 0.5 eV lower.", "As a test of the program alone, VASP made r²SCAN+rVV10 single points on the same structures for 1099 steps of smaller fragments without spin. Its barriers differed from our DFT code's by a mean 0.004 eV (0.6% of their mean size), and by at most 0.03."], "outcome": "On the lowest proposed path DFT couldn't converge this step's saddle, so the barrier is only an estimate, which may be too high or too low. The top is no stationary point: DFT relaxed it with its reacting coordinates held where PET-MAD's path was highest, and with springs on any other bond within the adsorbate that was about to part. ", "in_rev-vdW-DF2": {"apart": {"TiCpCl3*": "Cl to 1 Ti (×3)", "H*": "H to 1 Ti", "TiCpCl2*": "Ti to 1 N and 4 Ti; Cl to 1 Ti (×2)"}, "at_the_top": {"bonds_to_the_slab_Å": {"Cl12–Ti(s)": [2.63], "Cl13–Ti(s)": [2.57], "Cl14–Ti(s)": [2.62], "H15–N(s)": [1.06]}, "own_bonds_Å": {"Ti1–C2": 2.32, "Ti1–C4": 2.39, "C2–C4": 1.42, "Ti1–C6": 2.39, "C4–C6": 1.41, "Ti1–C8": 2.32, "C6–C8": 1.42, "Ti1–C10": 2.28, "C2–C10": 1.43, "C8–C10": 1.42, "Ti1–Cl12": 2.36, "Ti1–Cl13": 2.86, "Ti1–Cl14": 2.34}, "bader_charge_e": -0.56, "bader_charges_e": {"Ti1": 1.59, "C2": -0.16, "C4": -0.12, "C6": -0.13, "C8": -0.15, "C10": -0.16, "Cl12": -0.7, "Cl13": -0.71, "Cl14": -0.69}, "work_function_eV": {"clean": 3.17, "with_it": 3.45}, "d_band_centre_of_the_bonded_atoms_when_clean_eV": 0.79, "moment_of_the_cell_μB": 1.29, "largest_move_of_a_slab_atom_Å": 0.14, "wavenumbers_cm-1": "16 35 43 59 61 71 79 86 110 132 159 174 221 255 262 309 347 382 592 596 707 774 788 792 823 824 827 869 890 998 1009 1050 1056 1120 1249 1351 1359 1416 1431 2738 3132 3134 3146 3152 3164", "structure_Å": "Ti1 0.00 0.00 3.56; C2 -0.41 1.11 5.55; H3 -1.16 1.90 5.54; C4 0.98 1.27 5.32; H5 1.48 2.21 5.11; C6 1.59 0.00 5.34; H7 2.64 -0.21 5.16; C8 0.57 -0.97 5.58; H9 0.71 -2.04 5.62; C10 -0.67 -0.28 5.71; H11 -1.64 -0.74 5.90; Cl12 -2.14 -0.07 2.55; Cl13 0.24 2.62 2.44; Cl14 1.00 -1.85 2.53; H15 1.68 2.84 1.09; Ti(s) -1.79 -0.04 -0.06; Ti(s) -0.24 2.46 -0.07; Ti(s) 0.71 -1.69 -0.07; N(s) 2.01 2.90 0.09"}}, "notes": ["HCl* has no energy, as it relaxed to Cl* + H*.", "TiCpCl3* is taken as it lands from the gas, with no full bond from its Ti to the slab. A form with one may be much lower, and may be the one in which it lands on another face.", "Another path has a saddle in rev-vdW-DF2, at +0.97 eV from this top."], "run_times": ["a search for a fragment's poses with the learned potential PET-MAD (110 atoms): 562 s on 16 vCPUs (AMD EPYC).", "a search for a step's saddles with the learned potential PET-MAD (111 atoms): 4,203 s on 16 vCPUs (AMD EPYC).", "rev-vdW-DF2 search for a saddle and its ends in our DFT code, with the learned potential PET-MAD choosing the steps (111 atoms): 23,854 s on 16 vCPUs (Intel Xeon).", "rev-vdW-DF2 relaxation of a slab in our DFT code (96 atoms): 72 s on 16 vCPUs (Intel Xeon).", "rev-vdW-DF2 single point on a slab in our DFT code, with a search for lower electronic states, 2 runs (96 atoms): 53 to 339 s each on 16 vCPUs (AMD EPYC, Intel Xeon).", "r²SCAN+rVV10 single point on a slab in our DFT code, with a search for lower electronic states (96 atoms): 141 s on 16 vCPUs (AMD EPYC).", "optB88-vdW single point on a slab in our DFT code, with a search for lower electronic states (96 atoms): 53 s on 16 vCPUs (AMD EPYC).", "RPBE single point on a slab in our DFT code, with a search for lower electronic states (96 atoms): 125 s on 16 vCPUs (Intel Xeon).", "searches for saddles and their ends with a learned potential, and not DFT (111 atoms): 17 s on one shared H100.", "rev-vdW-DF2 single point on a slab in our DFT code, with a search for lower electronic states (111 atoms): 273 s on 32 vCPUs (AMD EPYC).", "r²SCAN+rVV10 single point on a slab in our DFT code, with a search for lower electronic states (111 atoms): 381 s on 32 vCPUs (AMD EPYC).", "optB88-vdW single point on a slab in our DFT code, with a search for lower electronic states (111 atoms): 169 s on 32 vCPUs (AMD EPYC).", "RPBE single point on a slab in our DFT code, with a search for lower electronic states (111 atoms): 159 s on 32 vCPUs (AMD EPYC).", "rev-vdW-DF2 force constants of an adsorbate by finite differences in our DFT code, 3 runs (111 atoms): 864 to 1,133 s each on 16 vCPUs (AMD EPYC)."]}